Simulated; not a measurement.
{"step": "CH3CH2OH* → CH3CHOH* + H*", "face": "Cu(111)", "about": "Part of a network of reactions for the thermal atomic layer deposition of Cu on itself. The slab was cut from the crystal at rev-vdW-DF2's lattice (a = 3.608 Å), and is 6.2 Å thick, with its lowest 50% of atoms held. In rev-vdW-DF2's tests of this slab with Cl, CO and an adatom, a finer k-mesh than the energies' moved an energy of adsorption by up to 0.02 eV (1.4%), a wider cell (where the site was the same) by 0.03 eV (2.2%), and more held layers by 0.04 eV (3.0%), where the percentages are of those energies' mean size.", "method": "Plane-wave PAW DFT in our DFT code. rev-vdW-DF2 made the structures and vibrations, from starts that learned potentials proposed, and r²SCAN+rVV10, optB88-vdW and RPBE are single points on those structures. optB88-vdW is close kin to rev-vdW-DF2, so their agreement shows little, and RPBE has no dispersion, so it binds large fragments too weakly. A star marks what is adsorbed. Each fragment is alone in its cell on a clean face, where a film that grows is crowded and rough. Energies are electronic, with no zero-point energy unless they say so. The slab is Cu64, with its lowest 32 atoms held, in a cell of 0.90 nm² by 25 Å, with a dipole correction. Its k-mesh is 2×2 shifted for structures and 4×4 shifted for energies, which are extrapolated from a Gaussian smearing of 0.2 eV. Each energy had a search for lower electronic states. rev-vdW-DF2's also tested for a magnet, and the other methods have spin only where it found one. Wavenumbers are with the slab held still, so by the reduced mass the stretch of a bond to one of its atoms is too low, by up to about half where that atom is much the lighter. Reactants and products are each at their lowest found, and apart, from runs that aren't among those timed here. Free molecules and solids were relaxed in rev-vdW-DF2 too, in cells and meshes of their own, and each method has one cutoff for them and the slab. Atoms count as bonded within 1.22 times the sum of their covalent radii plus 0.1 Å, and hollows of different stacking aren't told apart.", "search": "The learned potential PET-MAD began 18 scans and 40 guesses with the bonds half made, and refined the lowest, which it also tried at 24 other places. Another learned potential climbed from 32 copies of the lowest tops. DFT tried 4 of the lowest paths, and a lower one may exist. Moves between sites and conformers are taken to be faster than the step. One calculator jumped between all these structures, which is the likely cause of any warning on its trajectory's energy.", "known_errors": ["Against 15 barriers of small molecules on Ru, Rh, Ir and NiAl, derived from measurements (three are those of functionals that match molecular beams, one of them RPBE), the mean absolute error was 0.41 eV (46% of the mean size) in rev-vdW-DF2, 0.50 (55%) in r²SCAN+rVV10, 0.35 (39%) in optB88-vdW and 0.16 (18%) in RPBE. On average rev-vdW-DF2 put the 7 from the gas 0.56 eV (77%) too low, the 5 splittings on the surface 0.29 eV (31%) too low and the 3 recombinations 0.28 eV (22%) too high. In rev-vdW-DF2, 29 differences between them of over 0.2 eV (0.87 on average) were 58% off, and 86% had the right sign. So rev-vdW-DF2 missed our pass mark (0.2 eV and 25%, with differences under 50% off and 85% right in sign). RPBE met it. Trends between faces are barely tested. No measured case had a halogen, a precursor or a large ligand, or was on Mo or a silicide.", "A random 162 steps were searched again on PET-MAD alone, about three times as hard and from another seed. In rev-vdW-DF2 its top was over 0.1 eV lower (about 14% of a typical barrier) in 24, and that much higher in 11. Only 10 of the lower ones were converged saddles that lead to the products, and those were at most 0.5 eV lower.", "As a test of the program alone, VASP made r²SCAN+rVV10 single points on the same structures for 1099 steps of smaller fragments without spin. Its barriers differed from our DFT code's by a mean 0.004 eV (0.6% of their mean size), and by at most 0.03."], "outcome": "The top is a saddle that was converged on DFT's forces, with a negative curvature along its mode. DFT relaxations from its two sides gave the structures before and after it. Those could stop at 0.05 eV/Å, so either may be a shelf and no true minimum.", "top_above_the_reactants_eV": {"rev-vdW-DF2": 1.32, "r²SCAN+rVV10": 1.37, "optB88-vdW": 1.41, "RPBE": 1.42, "range": "0.10 eV, 7% of their mean size (0.09 eV without RPBE)"}, "top_above_the_free_molecule_eV": {"rev-vdW-DF2": 0.84, "r²SCAN+rVV10": 0.7, "optB88-vdW": 0.85, "RPBE": 1.58, "range": "0.88 eV, 89% of their mean size (0.15 eV without RPBE)", "signs": "agree"}, "reaction_energy_eV": {"rev-vdW-DF2": 0.91, "r²SCAN+rVV10": 0.78, "optB88-vdW": 0.97, "RPBE": 1.14, "range": "0.36 eV, 38% of their mean size (0.19 eV without RPBE)", "signs": "agree"}, "rates": {"about": "By transition-state theory, at kT/h over the highest in free energy of the top and the two sides, with no tunnelling, diffusion or count of equivalent paths. Where two fragments meet, a constant is per site, and is to be multiplied by both coverages. The adsorbate's atoms vibrate harmonically on a rigid slab, with imaginary modes and those under 50 cm⁻¹ raised to that, which understates the entropy of what is loosely bound.", "°C": [200, 300, 400], "forward": {"rev-vdW-DF2_zero_point_change_to_the_top_eV": -0.19, "rev-vdW-DF2_prefactor_over_the_top_at_300_°C_per_s": "1.8e+12", "log10_rate_constant_per_s": {"rev-vdW-DF2": [0.2, 2.3, 3.9], "r²SCAN+rVV10": [-0.3, 2.0, 3.5], "optB88-vdW": [-0.7, 1.6, 3.2], "RPBE": [-0.8, 1.5, 3.2], "range": [1.0, 0.8, 0.7], "range_without_RPBE": [0.9, 0.7, 0.7]}}, "backward": {"rev-vdW-DF2_zero_point_change_to_the_top_eV": -0.04, "rev-vdW-DF2_prefactor_over_the_top_at_300_°C_per_s": "1.9e+13", "log10_rate_constant_per_s": {"rev-vdW-DF2": [9.2, 10.0, 10.5], "r²SCAN+rVV10": [7.4, 8.4, 9.2], "optB88-vdW": [9.0, 9.8, 10.3], "RPBE": [10.7, 11.2, 11.6], "range": [3.3, 2.8, 2.4], "range_without_RPBE": [1.8, 1.6, 1.3]}}, "from_the_gas": {"about": "Of an ideal gas that is trapped at every collision, and then either leaves or takes this step, on 15 sites a nm².", "collisions_per_site_and_s_at_10_Pa": [12000.0, 11000.0, 10000.0], "log10_chance_per_collision": {"rev-vdW-DF2": [-11.1, -9.7, -8.7], "r²SCAN+rVV10": [-9.7, -8.5, -7.6], "optB88-vdW": [-11.3, -9.9, -8.8], "RPBE": [-19.1, -16.3, -14.2], "range": [9.4, 7.8, 6.6], "range_without_RPBE": [1.6, 1.4, 1.2]}}}, "in_rev-vdW-DF2": {"apart": {"CH3CH2OH*": "no bond to the slab", "CH3CHOH*": "C to 1 Cu; O to 1 Cu", "H*": "H to 3 Cu"}, "along_the_path": {"before": {"eV_against_the_top_on_the_structures_mesh": -1.28, "parting_C5–H7_Å": 1.11, "bonded": "no bond to the slab"}, "top": {"eV_against_the_top_on_the_structures_mesh": 0.0, "parting_C5–H7_Å": 2.05, "bonded": "H to 3 Cu"}, "after": {"eV_against_the_top_on_the_structures_mesh": -0.2, "parting_C5–H7_Å": 2.72, "bonded": "C to 1 Cu; H to 3 Cu"}}, "at_the_top": {"bonds_to_the_slab_Å": {"H7–Cu(s)": [1.66, 1.8, 1.82]}, "own_bonds_Å": {"C1–H2": 1.1, "C1–H3": 1.1, "C1–H4": 1.11, "C1–C5": 1.49, "C5–H6": 1.1, "C5–O8": 1.35, "O8–H9": 0.99}, "bader_charge_e": -0.02, "bader_charges_e": {"C1": 0.04, "H2": 0.03, "H3": 0.03, "H4": 0.03, "C5": 0.52, "H6": 0.07, "H7": -0.21, "O8": -1.07, "H9": 0.55}, "work_function_eV": {"clean": 5.02, "with_it": 4.33}, "d_band_centre_of_the_bonded_atoms_when_clean_eV": -2.44, "largest_move_of_a_slab_atom_Å": 0.14, "wavenumbers_cm-1": "225i 38 54 100 113 180 251 415 515 529 660 735 897 991 1053 1186 1241 1249 1347 1395 1420 1425 2905 2990 2997 3038 3365", "structure_Å": "C1 0.00 0.00 3.38; H2 -0.34 0.98 3.01; H3 1.10 -0.03 3.37; H4 -0.33 -0.12 4.43; C5 -0.59 -1.10 2.57; H6 -1.66 -1.05 2.36; H7 0.56 -0.43 1.02; O8 -0.10 -2.32 2.86; H9 -0.58 -3.01 2.34; Cu(s) -0.67 -1.11 0.14; Cu(s) 1.90 -1.11 0.01; Cu(s) 0.62 1.09 0.02"}}, "notes": ["In RPBE the reactant lies above the free molecule at this structure, so that method's rates here mean little.", "No barrier was sought between the gas and its adsorbed state."], "run_times": ["a search for a fragment's poses with the learned potential PET-MAD (73 atoms): 592 s on 16 vCPUs (AMD EPYC).", "a search for a step's saddles with the learned potential PET-MAD (73 atoms): 1,163 s on 16 vCPUs (Intel Xeon).", "rev-vdW-DF2 search for a saddle and its ends in our DFT code, with the learned potential PET-MAD choosing the steps, 2 runs (73 atoms): 1,638 to 1,821 s each on 16 vCPUs (Intel Xeon).", "rev-vdW-DF2 relaxation of a slab in our DFT code (64 atoms): 33 s on 16 vCPUs (AMD EPYC).", "rev-vdW-DF2 single point on a slab in our DFT code, with a search for lower electronic states, 3 runs (64 to 73 atoms): 22 to 391 s each on 16 vCPUs (AMD EPYC, Intel Xeon).", "r²SCAN+rVV10 single point on a slab in our DFT code, with a search for lower electronic states, 2 runs (64 to 73 atoms): 210 to 307 s each on 16 vCPUs (AMD EPYC, Intel Xeon).", "optB88-vdW single point on a slab in our DFT code, with a search for lower electronic states, 2 runs (64 to 73 atoms): 73 to 101 s each on 16 vCPUs (AMD EPYC, Intel Xeon).", "RPBE single point on a slab in our DFT code, with a search for lower electronic states, 2 runs (64 to 73 atoms): 50 to 73 s each on 16 vCPUs (AMD EPYC).", "searches for saddles and their ends with a learned potential, and not DFT (73 atoms): 33 s on one shared H100.", "rev-vdW-DF2 force constants of an adsorbate by finite differences in our DFT code, 2 runs (73 atoms): 387 to 469 s each on 16 vCPUs (AMD EPYC, Intel Xeon)."]}